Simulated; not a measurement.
{"formula": "La2(C3H2O6)3·6H2O", "space_group": "R32", "property": "effective masses", "method": {"name": "r²SCAN+rVV10 without spin–orbit coupling or phonons, as the bare bands' conductivity masses, averaged over each edge's carriers at 300 K", "program": "The DFT code and BoltzTraP2 26.3.1"}, "notes": ["A carrier's mass is the harmonic mean over directions.", "The distance to the next band is the least at one k-point, among the states within 0.1 eV of the edge.", "A density-of-states mass gives the effective density of states at 300 K, and can lie under the conductivity mass where a band isn't parabolic.", "Values are capped at 50 mₑ. A heavier mass is only rough, and the interpolation's noise can make it far too light.", "Coordinates of k are in the reciprocal axes of the conventional cell.", "The remaining notes are on the crystal's structure and ground state.", "The gap in r²SCAN+rVV10 is typically 20 to 30% too narrow, by our tests."], "caution": "Some of these results are doubtful; see the notes after them.", "values": {"electron_mass_mₑ": "over 50", "electron_masses_by_direction_mₑ": {"in the ab plane": "over 50", "along c": 39}, "electron_density_of_states_mass_mₑ": 15, "effective_density_of_conduction_states_at_300_K_per_cm3": 1.5e+21, "conduction_bottom_at": "Γ", "distance_to_the_next_conduction_band_eV": 0.0, "hole_mass_mₑ": 4.2, "hole_masses_by_direction_mₑ": {"in the ab plane": 6.5, "along c": 2.5}, "hole_density_of_states_mass_mₑ": 6.1, "effective_density_of_valence_states_at_300_K_per_cm3": 3.8e+20, "valence_top_at": "near k = (0, 0, 1.21)", "distance_to_the_next_valence_band_eV": 0.0}, "structure": {"cell": {"a": 9.725, "c": 21.002}, "sites": [["La", "6c", 0, 0, 0.2282], ["H", "18f", 0.0234, 0.832, 0.647], ["H", "18f", 0.0707, 0.5724, 0.7838], ["H", "18f", 0.0923, 0.8436, 0.8759], ["C", "9d", 0.462, 0, 0], ["C", "18f", 0.0189, 0.3073, 0.3918], ["O", "18f", 0.0084, 0.8259, 0.1439], ["O", "18f", 0.0351, 0.2759, 0.7602], ["O", "18f", 0.0573, 0.4929, 0.2683], ["O", "18f", 0.0589, 0.858, 0.3186]], "relaxed_in": "r²SCAN+rVV10", "starting_structure": "a measured one from the Crystallography Open Database"}, "ground_state": {"method": "r²SCAN+rVV10", "program": "dft", "energy_above_hull_meV_per_atom": 74, "magnetic_order": "none"}, "notes_on_the_results": {"notes": ["Electrons, whose edge lies at Γ: 92 mₑ in the ab plane and 39.0 along c, with a harmonic mean of 63. Their density-of-states mass, with all bands and valleys, is 15.0 mₑ. At the edge's own wavevector, the next band lies 0.12 eV higher. Among the states within 0.1 eV of the edge, that vertical distance falls to zero.", "HSE06 puts the conduction bottom near k = (0, 0, 1.21), so the electrons' masses may differ from these."], "on_the_method": {"known_error": "We have no test on bands as narrow as its electrons' and holes', whose masses depend strongly on the functional, and whose real carriers often hop as small polarons."}}, "run_times": {"this_property": ["r²SCAN+rVV10 single point with band energies, 6 runs (53 atoms, 3×3×3 k-mesh): from 13 s (bands at 1 k-point) to 3.0 min (bands at 320 k-points) on 16 vCPUs (AMD EPYC), summing to 7.2 min.", "BoltzTraP2, band interpolation and Boltzmann transport (53 atoms, 6 bands, 149 irreducible k-points): 5 s on 4 vCPUs (AMD EPYC).", "Together these used 1.9 vCPU-hours."]}}